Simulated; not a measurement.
{"formula": "Cs2Rb2ZnP2", "space_group": "R-3m", "property": "band gap", "method": {"name": "HSE06, without phonons or spin–orbit coupling, but for the values that name the coupling", "program": "dft", "known_error": "In our tests on 150 semiconductors to which it gave 1 to 4 eV, HSE06 missed the measured gap by 0.3 eV on average, and was up to about 1 eV too narrow in ionic ones."}, "notes": ["Coordinates of k are in the reciprocal axes of the conventional cell."], "values": {"band_gap_eV": 1.46, "gap_type": "indirect", "valence_top_at": "zone-boundary point k = (0.5, 0, 0.5)", "conduction_bottom_at": "Γ", "least_direct_gap_eV": 1.71, "least_direct_gap_at": "Γ", "band_gap_with_spin_orbit_eV": 1.46}, "structure": {"cell": {"a": 5.901, "c": 27.734}, "sites": [["Cs", "6c", 0, 0, 0.2074], ["Rb", "6c", 0, 0, 0.3771], ["Zn", "3a", 0, 0, 0], ["P", "6c", 0, 0, 0.079]], "relaxed_in": "r²SCAN+rVV10", "starting_structure": "a calculated one, made by putting other elements into a structure from the Materials Project or the Crystallography Open Database and relaxing it with the learned potential PET-OMat"}, "ground_state": {"method": "r²SCAN+rVV10", "program": "dft", "energy_above_hull_meV_per_atom": 2, "band_gap_eV": 1.03, "magnetic_order": "none"}, "notes_on_the_results": {"notes": ["Spin–orbit coupling doesn't change the gap in r²SCAN on this structure, and so is taken not to change HSE06's."]}, "run_times": {"this_property": ["HSE06 single point with band energies (7 atoms, 64 k-points, bands at 2 k-points): 32 s on 16 vCPUs (Intel Xeon).", "r²SCAN single point, 2 runs (7 atoms): 3 s (32 k-points) and 15 s (196 k-points) on 4 vCPUs.", "r²SCAN single point with band energies, 2 runs (7 atoms, 32 k-points): 5 s (bands at 19 k-points) and 20 s (bands at 40 k-points) on 4 vCPUs.", "r²SCAN+SOC single point with band energies (7 atoms, 32 k-points, with a search for the band edges over many further k-points): 12 s on 16 vCPUs (Intel Xeon).", "Together these used 15 vCPU-minutes.", "Of these, the runs added for a study of the band edges with spin–orbit coupling (methods run: r²SCAN, r²SCAN+SOC) used 6.1 vCPU-minutes.", "A calculation may also rest on runs that weren't added for it."]}}